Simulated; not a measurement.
{"series": "The structure and bands of amorphous In–Ga–Zn oxides with In:Zn = 1:1", "what_changes": "Ga's share of the cations, and the rate of cooling where the members' names differ in it", "about": "These values are gathered from the members' own records, and the series may have further members that aren't given here. A pair of members is compared in the methods that have both. The methods disagree on it if two put it in opposite orders, each by more than any stated margin, and it's otherwise too close to tell if one is within that margin. Signs are counted likewise. A percentage is null where the mean size is within the margin. Agreement between methods doesn't show that they're right.", "quantities": [{"quantity": "gap, in eV", "methods_and_checks": ["Plane-wave PAW calculations in the DFT code, on periodic amorphous cells of about 72 metal atoms, which a learned potential quenched and r²SCAN relaxed. The other methods are single points there, and the nuclei are at rest. DD-PBE0 has 1/ε∞ of exact exchange, and HISS is a double range-separated hybrid. DD-RSH-CAM has Thomas and Fermi's range here, counting the d shells, which isn't fitted to ε(q) as the published method's is. Each value is from six to eight cells, which the methods share, so they can agree on a difference that is only the cells' scatter. Cells that began to crystallise were dropped, and r²SCAN aged the rest by keeping the lower forms that passing defects set off. Real films are sputtered or grown, and not quenched. The gap is from the highest filled level to the lowest empty one. The former is a localised tail state, so it isn't a Tauc gap. Before any ageing, eight cells of InGaZnO₄ that were three times as large had mean gaps at Γ 11 ± 4% narrower in r²SCAN and 7 ± 2% in HSE06 than eight of this size (with standard errors). So the gap isn't converged in size, probably since a larger cell holds a deeper tail state. Against measured films, r²SCAN's densities of InGaZnO₄, In₂O₃ and Ga₂O₃ were 2.3% off and the peaks of six bond lengths 0.9% (root mean squares), within our bars of 5 and 2%. Ten measured gaps, of eight compositions from In:Ga:Zn 1:0:1 to Ga₂O₃, were compared with the nearest of ours. On average HSE06's were 21% too narrow, which misses our bar of 15%, r²SCAN's 56%, TASK's 25% and those of G₀W₀ on r²SCAN 6%, while HISS's were 8% too wide, DD-PBE0's 9% and DD-RSH-CAM's 34%. A measured gap is an extrapolated onset, which leaves out the tail states that set these. HSE06's changes with composition were off by 18% of the measured changes (0.14 eV), within our bar of 50%. With no bar set, for InGaZnO₄ and Ga₂O₃ the root of DD-PBE0's ε∞ was 3 to 5% under the refractive index at 620 to 980 nm, and that ε∞ with the ions' part was 1 and 10% over the static permittivity. The masses and edges weren't checked."], "members": [{"member": "In:Ga:Zn = 1:0:1, cooled at 10 K/ps", "note": "r²SCAN's standard error over 7 cells is 0.03. The two DD hybrids take 1/ε∞ = 0.248.", "r²SCAN": 0.9, "TASK": 1.75, "HSE06": 1.97, "HISS": 2.86, "DD-PBE0": 2.64, "DD-RSH-CAM": 3.46, "G₀W₀ on r²SCAN": 2.27}, {"member": "In:Ga:Zn = 2:1:2, cooled at 10 K/ps", "note": "r²SCAN's standard error over 7 cells is 0.03. The two DD hybrids take 1/ε∞ = 0.265.", "r²SCAN": 1.21, "TASK": 2.14, "HSE06": 2.32, "HISS": 3.23, "DD-PBE0": 3.16, "DD-RSH-CAM": 3.98, "G₀W₀ on r²SCAN": 2.67}, {"member": "In:Ga:Zn = 1:1:1, cooled at 10 K/ps", "note": "r²SCAN's standard error over 8 cells is 0.04. The two DD hybrids take 1/ε∞ = 0.276.", "r²SCAN": 1.37, "TASK": 2.33, "HSE06": 2.49, "HISS": 3.39, "DD-PBE0": 3.43, "DD-RSH-CAM": 4.22, "G₀W₀ on r²SCAN": 2.95}, {"member": "In:Ga:Zn = 1:2:1, cooled at 10 K/ps", "note": "r²SCAN's standard error over 8 cells is 0.04. The two DD hybrids take 1/ε∞ = 0.287.", "r²SCAN": 1.59, "TASK": 2.61, "HSE06": 2.73, "HISS": 3.67, "DD-PBE0": 3.8, "DD-RSH-CAM": 4.59, "G₀W₀ on r²SCAN": 3.27}, {"member": "In:Ga:Zn = 1:4:1, cooled at 10 K/ps", "note": "r²SCAN's standard error over 8 cells is 0.06. The two DD hybrids take 1/ε∞ = 0.294.", "r²SCAN": 1.81, "TASK": 2.87, "HSE06": 2.97, "HISS": 3.92, "DD-PBE0": 4.12, "DD-RSH-CAM": 4.92, "G₀W₀ on r²SCAN": 3.59}], "agreement": {"margin": 0.1, "all methods": {"on_each_member's_sign": {"agree": 5, "disagree": 0}, "on_each_pair's_order": {"agree": 10, "disagree": 0}}, "TASK against r²SCAN": {"on_each_member's_sign": {"agree": 5, "disagree": 0}, "on_each_pair's_order": {"agree": 10, "disagree": 0}, "mean_difference": 0.964, "mean_absolute_difference_as_percent_of_the_mean_size": 70.1, "mean_absolute_difference_in_changes_between_members_as_percent_of_their_mean_size": 23.2}, "HSE06 against r²SCAN": {"on_each_member's_sign": {"agree": 5, "disagree": 0}, "on_each_pair's_order": {"agree": 10, "disagree": 0}, "mean_difference": 1.12, "mean_absolute_difference_as_percent_of_the_mean_size": 81.4, "mean_absolute_difference_in_changes_between_members_as_percent_of_their_mean_size": 9.5}, "HISS against r²SCAN": {"on_each_member's_sign": {"agree": 5, "disagree": 0}, "on_each_pair's_order": {"agree": 10, "disagree": 0}, "mean_difference": 2.04, "mean_absolute_difference_as_percent_of_the_mean_size": 148.1, "mean_absolute_difference_in_changes_between_members_as_percent_of_their_mean_size": 16.4}, "DD-PBE0 against r²SCAN": {"on_each_member's_sign": {"agree": 5, "disagree": 0}, "on_each_pair's_order": {"agree": 10, "disagree": 0}, "mean_difference": 2.05, "mean_absolute_difference_as_percent_of_the_mean_size": 149.3, "mean_absolute_difference_in_changes_between_members_as_percent_of_their_mean_size": 63.6}, "DD-RSH-CAM against r²SCAN": {"on_each_member's_sign": {"agree": 5, "disagree": 0}, "on_each_pair's_order": {"agree": 10, "disagree": 0}, "mean_difference": 2.86, "mean_absolute_difference_as_percent_of_the_mean_size": 207.7, "mean_absolute_difference_in_changes_between_members_as_percent_of_their_mean_size": 60.5}, "G₀W₀ on r²SCAN against r²SCAN": {"on_each_member's_sign": {"agree": 5, "disagree": 0}, "on_each_pair's_order": {"agree": 10, "disagree": 0}, "mean_difference": 1.57, "mean_absolute_difference_as_percent_of_the_mean_size": 114.4, "mean_absolute_difference_in_changes_between_members_as_percent_of_their_mean_size": 47.3}}}, {"quantity": "valence edge against a reference at the O atoms, in eV", "methods_and_checks": ["Plane-wave PAW calculations in the DFT code, on periodic amorphous cells of about 72 metal atoms, which a learned potential quenched and r²SCAN relaxed. The other methods are single points there, and the nuclei are at rest. DD-PBE0 has 1/ε∞ of exact exchange, and HISS is a double range-separated hybrid. DD-RSH-CAM has Thomas and Fermi's range here, counting the d shells, which isn't fitted to ε(q) as the published method's is. Each value is from six to eight cells, which the methods share, so they can agree on a difference that is only the cells' scatter. Cells that began to crystallise were dropped, and r²SCAN aged the rest by keeping the lower forms that passing defects set off. Real films are sputtered or grown, and not quenched. An edge's zero is the electrostatic potential within 0.5 Å of the O nuclei, less the free atom's, as a mean. It depends on the PAW datasets, so only changes between films in one method mean anything. Those aren't band offsets, since the zero moves with O's neighbours, as a core level does. Before any ageing, eight cells of InGaZnO₄ that were three times as large had mean gaps at Γ 11 ± 4% narrower in r²SCAN and 7 ± 2% in HSE06 than eight of this size (with standard errors). So the gap isn't converged in size, probably since a larger cell holds a deeper tail state."], "members": [{"member": "In:Ga:Zn = 1:0:1, cooled at 10 K/ps", "note": "r²SCAN's standard error over 7 cells is 0.02. The two DD hybrids take 1/ε∞ = 0.248.", "r²SCAN": -10.14, "TASK": -10.63, "HSE06": -10.97, "HISS": -11.98, "DD-PBE0": -11.36, "DD-RSH-CAM": -12.23}, {"member": "In:Ga:Zn = 2:1:2, cooled at 10 K/ps", "note": "r²SCAN's standard error over 7 cells is 0.03. The two DD hybrids take 1/ε∞ = 0.265.", "r²SCAN": -10.16, "TASK": -10.67, "HSE06": -11.0, "HISS": -12.02, "DD-PBE0": -11.52, "DD-RSH-CAM": -12.37}, {"member": "In:Ga:Zn = 1:1:1, cooled at 10 K/ps", "note": "r²SCAN's standard error over 8 cells is 0.03. The two DD hybrids take 1/ε∞ = 0.276.", "r²SCAN": -10.15, "TASK": -10.63, "HSE06": -10.97, "HISS": -11.97, "DD-PBE0": -11.57, "DD-RSH-CAM": -12.38}, {"member": "In:Ga:Zn = 1:2:1, cooled at 10 K/ps", "note": "r²SCAN's standard error over 8 cells is 0.03. The two DD hybrids take 1/ε∞ = 0.287.", "r²SCAN": -10.13, "TASK": -10.62, "HSE06": -10.96, "HISS": -11.99, "DD-PBE0": -11.65, "DD-RSH-CAM": -12.46}, {"member": "In:Ga:Zn = 1:4:1, cooled at 10 K/ps", "note": "r²SCAN's standard error over 8 cells is 0.06. The two DD hybrids take 1/ε∞ = 0.294.", "r²SCAN": -10.14, "TASK": -10.64, "HSE06": -10.98, "HISS": -11.99, "DD-PBE0": -11.71, "DD-RSH-CAM": -12.51}], "agreement": {"margin": 0.09, "all methods": {"on_each_member's_sign": {"agree": 5, "disagree": 0}, "on_each_pair's_order": {"agree": 0, "disagree": 0, "too_close_to_tell": 10}}, "TASK against r²SCAN": {"on_each_member's_sign": {"agree": 5, "disagree": 0}, "on_each_pair's_order": {"agree": 0, "disagree": 0, "too_close_to_tell": 10}, "mean_difference": -0.494, "mean_absolute_difference_as_percent_of_the_mean_size": 4.9, "mean_absolute_difference_in_changes_between_members_as_percent_of_their_mean_size": null}, "HSE06 against r²SCAN": {"on_each_member's_sign": {"agree": 5, "disagree": 0}, "on_each_pair's_order": {"agree": 0, "disagree": 0, "too_close_to_tell": 10}, "mean_difference": -0.832, "mean_absolute_difference_as_percent_of_the_mean_size": 8.2, "mean_absolute_difference_in_changes_between_members_as_percent_of_their_mean_size": null}, "HISS against r²SCAN": {"on_each_member's_sign": {"agree": 5, "disagree": 0}, "on_each_pair's_order": {"agree": 0, "disagree": 0, "too_close_to_tell": 10}, "mean_difference": -1.85, "mean_absolute_difference_as_percent_of_the_mean_size": 18.2, "mean_absolute_difference_in_changes_between_members_as_percent_of_their_mean_size": null}, "DD-PBE0 against r²SCAN": {"on_each_member's_sign": {"agree": 5, "disagree": 0}, "on_each_pair's_order": {"agree": 0, "disagree": 0, "too_close_to_tell": 10}, "mean_difference": -1.42, "mean_absolute_difference_as_percent_of_the_mean_size": 14.0, "mean_absolute_difference_in_changes_between_members_as_percent_of_their_mean_size": null}, "DD-RSH-CAM against r²SCAN": {"on_each_member's_sign": {"agree": 5, "disagree": 0}, "on_each_pair's_order": {"agree": 0, "disagree": 0, "too_close_to_tell": 10}, "mean_difference": -2.25, "mean_absolute_difference_as_percent_of_the_mean_size": 22.1, "mean_absolute_difference_in_changes_between_members_as_percent_of_their_mean_size": null}}}, {"quantity": "conduction edge against a reference at the O atoms, in eV", "methods_and_checks": ["Plane-wave PAW calculations in the DFT code, on periodic amorphous cells of about 72 metal atoms, which a learned potential quenched and r²SCAN relaxed. The other methods are single points there, and the nuclei are at rest. DD-PBE0 has 1/ε∞ of exact exchange, and HISS is a double range-separated hybrid. DD-RSH-CAM has Thomas and Fermi's range here, counting the d shells, which isn't fitted to ε(q) as the published method's is. Each value is from six to eight cells, which the methods share, so they can agree on a difference that is only the cells' scatter. Cells that began to crystallise were dropped, and r²SCAN aged the rest by keeping the lower forms that passing defects set off. Real films are sputtered or grown, and not quenched. An edge's zero is the electrostatic potential within 0.5 Å of the O nuclei, less the free atom's, as a mean. It depends on the PAW datasets, so only changes between films in one method mean anything. Those aren't band offsets, since the zero moves with O's neighbours, as a core level does."], "members": [{"member": "In:Ga:Zn = 1:0:1, cooled at 10 K/ps", "note": "r²SCAN's standard error over 7 cells is 0.01. The two DD hybrids take 1/ε∞ = 0.248.", "r²SCAN": -9.24, "TASK": -8.88, "HSE06": -9.0, "HISS": -9.13, "DD-PBE0": -8.72, "DD-RSH-CAM": -8.77}, {"member": "In:Ga:Zn = 2:1:2, cooled at 10 K/ps", "note": "r²SCAN's standard error over 7 cells is 0.005. The two DD hybrids take 1/ε∞ = 0.265.", "r²SCAN": -8.96, "TASK": -8.53, "HSE06": -8.68, "HISS": -8.79, "DD-PBE0": -8.36, "DD-RSH-CAM": -8.39}, {"member": "In:Ga:Zn = 1:1:1, cooled at 10 K/ps", "note": "r²SCAN's standard error over 8 cells is 0.01. The two DD hybrids take 1/ε∞ = 0.276.", "r²SCAN": -8.77, "TASK": -8.3, "HSE06": -8.48, "HISS": -8.58, "DD-PBE0": -8.13, "DD-RSH-CAM": -8.16}, {"member": "In:Ga:Zn = 1:2:1, cooled at 10 K/ps", "note": "r²SCAN's standard error over 8 cells is 0.01. The two DD hybrids take 1/ε∞ = 0.287.", "r²SCAN": -8.54, "TASK": -8.02, "HSE06": -8.23, "HISS": -8.31, "DD-PBE0": -7.85, "DD-RSH-CAM": -7.86}, {"member": "In:Ga:Zn = 1:4:1, cooled at 10 K/ps", "note": "r²SCAN's standard error over 8 cells is 0.009. The two DD hybrids take 1/ε∞ = 0.294.", "r²SCAN": -8.33, "TASK": -7.76, "HSE06": -8.0, "HISS": -8.07, "DD-PBE0": -7.59, "DD-RSH-CAM": -7.6}], "agreement": {"margin": 0.03, "all methods": {"on_each_member's_sign": {"agree": 5, "disagree": 0}, "on_each_pair's_order": {"agree": 10, "disagree": 0}}, "TASK against r²SCAN": {"on_each_member's_sign": {"agree": 5, "disagree": 0}, "on_each_pair's_order": {"agree": 10, "disagree": 0}, "mean_difference": 0.47, "mean_absolute_difference_as_percent_of_the_mean_size": 5.4, "mean_absolute_difference_in_changes_between_members_as_percent_of_their_mean_size": 22.8}, "HSE06 against r²SCAN": {"on_each_member's_sign": {"agree": 5, "disagree": 0}, "on_each_pair's_order": {"agree": 10, "disagree": 0}, "mean_difference": 0.29, "mean_absolute_difference_as_percent_of_the_mean_size": 3.3, "mean_absolute_difference_in_changes_between_members_as_percent_of_their_mean_size": 9.4}, "HISS against r²SCAN": {"on_each_member's_sign": {"agree": 5, "disagree": 0}, "on_each_pair's_order": {"agree": 10, "disagree": 0}, "mean_difference": 0.192, "mean_absolute_difference_as_percent_of_the_mean_size": 2.2, "mean_absolute_difference_in_changes_between_members_as_percent_of_their_mean_size": 16.1}, "DD-PBE0 against r²SCAN": {"on_each_member's_sign": {"agree": 5, "disagree": 0}, "on_each_pair's_order": {"agree": 10, "disagree": 0}, "mean_difference": 0.638, "mean_absolute_difference_as_percent_of_the_mean_size": 7.3, "mean_absolute_difference_in_changes_between_members_as_percent_of_their_mean_size": 23.7}, "DD-RSH-CAM against r²SCAN": {"on_each_member's_sign": {"agree": 5, "disagree": 0}, "on_each_pair's_order": {"agree": 10, "disagree": 0}, "mean_difference": 0.612, "mean_absolute_difference_as_percent_of_the_mean_size": 7.0, "mean_absolute_difference_in_changes_between_members_as_percent_of_their_mean_size": 28.1}}}, {"quantity": "electron's effective mass, in m₀", "methods_and_checks": ["Plane-wave PAW calculations in the DFT code, on periodic amorphous cells of about 72 metal atoms, which a learned potential quenched and r²SCAN relaxed. The other methods are single points there, and the nuclei are at rest. Each value is from six to eight cells, which the methods share, so they can agree on a difference that is only the cells' scatter. Cells that began to crystallise were dropped, and r²SCAN aged the rest by keeping the lower forms that passing defects set off. Real films are sputtered or grown, and not quenched. The mass is the mean of three at the conduction band's minimum, with no carriers."], "members": [{"member": "In:Ga:Zn = 1:0:1, cooled at 10 K/ps", "note": "r²SCAN's standard error over 7 cells is 0.002.", "r²SCAN": 0.194, "TASK": 0.251, "HSE06": 0.228}, {"member": "In:Ga:Zn = 2:1:2, cooled at 10 K/ps", "note": "r²SCAN's standard error over 7 cells is 0.002.", "r²SCAN": 0.219, "TASK": 0.275, "HSE06": 0.247}, {"member": "In:Ga:Zn = 1:1:1, cooled at 10 K/ps", "note": "r²SCAN's standard error over 8 cells is 0.001.", "r²SCAN": 0.235, "TASK": 0.292, "HSE06": 0.261}, {"member": "In:Ga:Zn = 1:2:1, cooled at 10 K/ps", "note": "r²SCAN's standard error over 8 cells is 0.002.", "r²SCAN": 0.253, "TASK": 0.31, "HSE06": 0.276}, {"member": "In:Ga:Zn = 1:4:1, cooled at 10 K/ps", "note": "r²SCAN's standard error over 8 cells is 0.002.", "r²SCAN": 0.265, "TASK": 0.322, "HSE06": 0.285}], "agreement": {"margin": 0.004, "all methods": {"on_each_member's_sign": {"agree": 5, "disagree": 0}, "on_each_pair's_order": {"agree": 10, "disagree": 0}}, "TASK against r²SCAN": {"on_each_member's_sign": {"agree": 5, "disagree": 0}, "on_each_pair's_order": {"agree": 10, "disagree": 0}, "mean_difference": 0.0568, "mean_absolute_difference_as_percent_of_the_mean_size": 24.4, "mean_absolute_difference_in_changes_between_members_as_percent_of_their_mean_size": 1.1}, "HSE06 against r²SCAN": {"on_each_member's_sign": {"agree": 5, "disagree": 0}, "on_each_pair's_order": {"agree": 10, "disagree": 0}, "mean_difference": 0.0262, "mean_absolute_difference_as_percent_of_the_mean_size": 11.2, "mean_absolute_difference_in_changes_between_members_as_percent_of_their_mean_size": 18.8}}}, {"quantity": "optical permittivity ε∞", "methods_and_checks": ["Plane-wave PAW calculations in the DFT code, on periodic amorphous cells of about 72 metal atoms, which a learned potential quenched and r²SCAN relaxed. The other methods are single points there, and the nuclei are at rest. Each value is from six to eight cells, which the methods share, so they can agree on a difference that is only the cells' scatter. Cells that began to crystallise were dropped, and r²SCAN aged the rest by keeping the lower forms that passing defects set off. Real films are sputtered or grown, and not quenched. DD-PBE0's share of exact exchange is here 1.11 over r²SCAN's ε∞ of the cell."], "members": [{"member": "In:Ga:Zn = 1:0:1, cooled at 10 K/ps", "note": "r²SCAN's standard error over 7 cells is 0.02.", "r²SCAN": 4.53, "DD-PBE0": 4.03}, {"member": "In:Ga:Zn = 2:1:2, cooled at 10 K/ps", "note": "r²SCAN's standard error over 7 cells is 0.02.", "r²SCAN": 4.21, "DD-PBE0": 3.77}, {"member": "In:Ga:Zn = 1:1:1, cooled at 10 K/ps", "note": "r²SCAN's standard error over 8 cells is 0.02.", "r²SCAN": 4.03, "DD-PBE0": 3.62}, {"member": "In:Ga:Zn = 1:2:1, cooled at 10 K/ps", "note": "r²SCAN's standard error over 8 cells is 0.02.", "r²SCAN": 3.85, "DD-PBE0": 3.48}, {"member": "In:Ga:Zn = 1:4:1, cooled at 10 K/ps", "note": "r²SCAN's standard error over 8 cells is 0.02.", "r²SCAN": 3.75, "DD-PBE0": 3.4}], "agreement": {"margin": 0.05, "DD-PBE0 against r²SCAN": {"on_each_member's_sign": {"agree": 5, "disagree": 0}, "on_each_pair's_order": {"agree": 10, "disagree": 0}, "mean_difference": -0.414, "mean_absolute_difference_as_percent_of_the_mean_size": 10.2, "mean_absolute_difference_in_changes_between_members_as_percent_of_their_mean_size": 19.3}}}, {"quantity": "ions' part of the static permittivity", "methods_and_checks": ["Plane-wave PAW calculations in the DFT code, on periodic amorphous cells of about 72 metal atoms, which a learned potential quenched and r²SCAN relaxed. The other methods are single points there, and the nuclei are at rest. Each value is from six to eight cells, which the methods share, so they can agree on a difference that is only the cells' scatter. Cells that began to crystallise were dropped, and r²SCAN aged the rest by keeping the lower forms that passing defects set off. Real films are sputtered or grown, and not quenched. The ions' part is harmonic and at fixed strain, and one soft mode can raise it greatly, so a film's is its cells' median."], "members": [{"member": "In:Ga:Zn = 1:0:1, cooled at 10 K/ps", "note": "r²SCAN's standard error over 7 cells is 0.2.", "r²SCAN": 10.6}, {"member": "In:Ga:Zn = 2:1:2, cooled at 10 K/ps", "note": "r²SCAN's standard error over 7 cells is 0.5.", "r²SCAN": 9.5}, {"member": "In:Ga:Zn = 1:1:1, cooled at 10 K/ps", "note": "r²SCAN's standard error over 8 cells is 0.3.", "r²SCAN": 9.5}, {"member": "In:Ga:Zn = 1:2:1, cooled at 10 K/ps", "note": "r²SCAN's standard error over 8 cells is 0.2.", "r²SCAN": 8.7}, {"member": "In:Ga:Zn = 1:4:1, cooled at 10 K/ps", "note": "r²SCAN's standard error over 8 cells is 0.3.", "r²SCAN": 8.5}]}, {"quantity": "density, in g/cm³", "methods_and_checks": ["Plane-wave PAW calculations in the DFT code, on periodic amorphous cells of about 72 metal atoms, which a learned potential quenched and r²SCAN relaxed. The other methods are single points there, and the nuclei are at rest. Each value is from six to eight cells, which the methods share, so they can agree on a difference that is only the cells' scatter. Cells that began to crystallise were dropped, and r²SCAN aged the rest by keeping the lower forms that passing defects set off. Real films are sputtered or grown, and not quenched."], "members": [{"member": "In:Ga:Zn = 1:0:1, cooled at 10 K/ps", "note": "r²SCAN's standard error over 7 cells is 0.03.", "r²SCAN": 6.32}, {"member": "In:Ga:Zn = 2:1:2, cooled at 10 K/ps", "note": "r²SCAN's standard error over 7 cells is 0.03.", "r²SCAN": 6.03}, {"member": "In:Ga:Zn = 1:1:1, cooled at 10 K/ps", "note": "r²SCAN's standard error over 8 cells is 0.03.", "r²SCAN": 5.84}, {"member": "In:Ga:Zn = 1:2:1, cooled at 10 K/ps", "note": "r²SCAN's standard error over 8 cells is 0.04.", "r²SCAN": 5.66}, {"member": "In:Ga:Zn = 1:4:1, cooled at 10 K/ps", "note": "r²SCAN's standard error over 8 cells is 0.04.", "r²SCAN": 5.53}]}, {"quantity": "mean In–O bond, in Å", "methods_and_checks": ["Plane-wave PAW calculations in the DFT code, on periodic amorphous cells of about 72 metal atoms, which a learned potential quenched and r²SCAN relaxed. The other methods are single points there, and the nuclei are at rest. Each value is from six to eight cells, which the methods share, so they can agree on a difference that is only the cells' scatter. Cells that began to crystallise were dropped, and r²SCAN aged the rest by keeping the lower forms that passing defects set off. Real films are sputtered or grown, and not quenched. A metal atom is bonded to each O within 2.65 Å for In, 2.4 for Ga and 2.5 for Zn."], "members": [{"member": "In:Ga:Zn = 1:0:1, cooled at 10 K/ps", "note": "r²SCAN's standard error over 7 cells is 0.002.", "r²SCAN": 2.184}, {"member": "In:Ga:Zn = 2:1:2, cooled at 10 K/ps", "note": "r²SCAN's standard error over 7 cells is 0.003.", "r²SCAN": 2.177}, {"member": "In:Ga:Zn = 1:1:1, cooled at 10 K/ps", "note": "r²SCAN's standard error over 8 cells is 0.003.", "r²SCAN": 2.178}, {"member": "In:Ga:Zn = 1:2:1, cooled at 10 K/ps", "note": "r²SCAN's standard error over 8 cells is 0.003.", "r²SCAN": 2.18}, {"member": "In:Ga:Zn = 1:4:1, cooled at 10 K/ps", "note": "r²SCAN's standard error over 8 cells is 0.006.", "r²SCAN": 2.172}]}, {"quantity": "mean Zn–O bond, in Å", "methods_and_checks": ["Plane-wave PAW calculations in the DFT code, on periodic amorphous cells of about 72 metal atoms, which a learned potential quenched and r²SCAN relaxed. The other methods are single points there, and the nuclei are at rest. Each value is from six to eight cells, which the methods share, so they can agree on a difference that is only the cells' scatter. Cells that began to crystallise were dropped, and r²SCAN aged the rest by keeping the lower forms that passing defects set off. Real films are sputtered or grown, and not quenched. A metal atom is bonded to each O within 2.65 Å for In, 2.4 for Ga and 2.5 for Zn."], "members": [{"member": "In:Ga:Zn = 1:0:1, cooled at 10 K/ps", "note": "r²SCAN's standard error over 7 cells is 0.004.", "r²SCAN": 2.002}, {"member": "In:Ga:Zn = 2:1:2, cooled at 10 K/ps", "note": "r²SCAN's standard error over 7 cells is 0.004.", "r²SCAN": 2.011}, {"member": "In:Ga:Zn = 1:1:1, cooled at 10 K/ps", "note": "r²SCAN's standard error over 8 cells is 0.006.", "r²SCAN": 2.019}, {"member": "In:Ga:Zn = 1:2:1, cooled at 10 K/ps", "note": "r²SCAN's standard error over 8 cells is 0.005.", "r²SCAN": 2.015}, {"member": "In:Ga:Zn = 1:4:1, cooled at 10 K/ps", "note": "r²SCAN's standard error over 8 cells is 0.003.", "r²SCAN": 2.022}]}, {"quantity": "mean number of bonds of In", "methods_and_checks": ["Plane-wave PAW calculations in the DFT code, on periodic amorphous cells of about 72 metal atoms, which a learned potential quenched and r²SCAN relaxed. The other methods are single points there, and the nuclei are at rest. Each value is from six to eight cells, which the methods share, so they can agree on a difference that is only the cells' scatter. Cells that began to crystallise were dropped, and r²SCAN aged the rest by keeping the lower forms that passing defects set off. Real films are sputtered or grown, and not quenched. A metal atom is bonded to each O within 2.65 Å for In, 2.4 for Ga and 2.5 for Zn."], "members": [{"member": "In:Ga:Zn = 1:0:1, cooled at 10 K/ps", "note": "r²SCAN's standard error over 7 cells is 0.03.", "r²SCAN": 5.49}, {"member": "In:Ga:Zn = 2:1:2, cooled at 10 K/ps", "note": "r²SCAN's standard error over 7 cells is 0.04.", "r²SCAN": 5.41}, {"member": "In:Ga:Zn = 1:1:1, cooled at 10 K/ps", "note": "r²SCAN's standard error over 8 cells is 0.04.", "r²SCAN": 5.47}, {"member": "In:Ga:Zn = 1:2:1, cooled at 10 K/ps", "note": "r²SCAN's standard error over 8 cells is 0.04.", "r²SCAN": 5.54}, {"member": "In:Ga:Zn = 1:4:1, cooled at 10 K/ps", "note": "r²SCAN's standard error over 8 cells is 0.06.", "r²SCAN": 5.42}]}, {"quantity": "mean number of bonds of Zn", "methods_and_checks": ["Plane-wave PAW calculations in the DFT code, on periodic amorphous cells of about 72 metal atoms, which a learned potential quenched and r²SCAN relaxed. The other methods are single points there, and the nuclei are at rest. Each value is from six to eight cells, which the methods share, so they can agree on a difference that is only the cells' scatter. Cells that began to crystallise were dropped, and r²SCAN aged the rest by keeping the lower forms that passing defects set off. Real films are sputtered or grown, and not quenched. A metal atom is bonded to each O within 2.65 Å for In, 2.4 for Ga and 2.5 for Zn."], "members": [{"member": "In:Ga:Zn = 1:0:1, cooled at 10 K/ps", "note": "r²SCAN's standard error over 7 cells is 0.03.", "r²SCAN": 4.14}, {"member": "In:Ga:Zn = 2:1:2, cooled at 10 K/ps", "note": "r²SCAN's standard error over 7 cells is 0.03.", "r²SCAN": 4.22}, {"member": "In:Ga:Zn = 1:1:1, cooled at 10 K/ps", "note": "r²SCAN's standard error over 8 cells is 0.06.", "r²SCAN": 4.27}, {"member": "In:Ga:Zn = 1:2:1, cooled at 10 K/ps", "note": "r²SCAN's standard error over 8 cells is 0.04.", "r²SCAN": 4.24}, {"member": "In:Ga:Zn = 1:4:1, cooled at 10 K/ps", "note": "r²SCAN's standard error over 8 cells is 0.03.", "r²SCAN": 4.31}]}, {"quantity": "mean number of bonds of O", "methods_and_checks": ["Plane-wave PAW calculations in the DFT code, on periodic amorphous cells of about 72 metal atoms, which a learned potential quenched and r²SCAN relaxed. The other methods are single points there, and the nuclei are at rest. Each value is from six to eight cells, which the methods share, so they can agree on a difference that is only the cells' scatter. Cells that began to crystallise were dropped, and r²SCAN aged the rest by keeping the lower forms that passing defects set off. Real films are sputtered or grown, and not quenched. A metal atom is bonded to each O within 2.65 Å for In, 2.4 for Ga and 2.5 for Zn."], "members": [{"member": "In:Ga:Zn = 1:0:1, cooled at 10 K/ps", "note": "r²SCAN's standard error over 7 cells is 0.02.", "r²SCAN": 3.85}, {"member": "In:Ga:Zn = 2:1:2, cooled at 10 K/ps", "note": "r²SCAN's standard error over 7 cells is 0.02.", "r²SCAN": 3.64}, {"member": "In:Ga:Zn = 1:1:1, cooled at 10 K/ps", "note": "r²SCAN's standard error over 8 cells is 0.03.", "r²SCAN": 3.52}, {"member": "In:Ga:Zn = 1:2:1, cooled at 10 K/ps", "note": "r²SCAN's standard error over 8 cells is 0.02.", "r²SCAN": 3.37}, {"member": "In:Ga:Zn = 1:4:1, cooled at 10 K/ps", "note": "r²SCAN's standard error over 8 cells is 0.02.", "r²SCAN": 3.23}]}, {"quantity": "mean Ga–O bond, in Å", "methods_and_checks": ["Plane-wave PAW calculations in the DFT code, on periodic amorphous cells of about 72 metal atoms, which a learned potential quenched and r²SCAN relaxed. The other methods are single points there, and the nuclei are at rest. Each value is from six to eight cells, which the methods share, so they can agree on a difference that is only the cells' scatter. Cells that began to crystallise were dropped, and r²SCAN aged the rest by keeping the lower forms that passing defects set off. Real films are sputtered or grown, and not quenched. A metal atom is bonded to each O within 2.65 Å for In, 2.4 for Ga and 2.5 for Zn."], "members": [{"member": "In:Ga:Zn = 2:1:2, cooled at 10 K/ps", "note": "r²SCAN's standard error over 7 cells is 0.005.", "r²SCAN": 1.895}, {"member": "In:Ga:Zn = 1:1:1, cooled at 10 K/ps", "note": "r²SCAN's standard error over 8 cells is 0.005.", "r²SCAN": 1.89}, {"member": "In:Ga:Zn = 1:2:1, cooled at 10 K/ps", "note": "r²SCAN's standard error over 8 cells is 0.005.", "r²SCAN": 1.894}, {"member": "In:Ga:Zn = 1:4:1, cooled at 10 K/ps", "note": "r²SCAN's standard error over 8 cells is 0.003.", "r²SCAN": 1.898}]}, {"quantity": "mean number of bonds of Ga", "methods_and_checks": ["Plane-wave PAW calculations in the DFT code, on periodic amorphous cells of about 72 metal atoms, which a learned potential quenched and r²SCAN relaxed. The other methods are single points there, and the nuclei are at rest. Each value is from six to eight cells, which the methods share, so they can agree on a difference that is only the cells' scatter. Cells that began to crystallise were dropped, and r²SCAN aged the rest by keeping the lower forms that passing defects set off. Real films are sputtered or grown, and not quenched. A metal atom is bonded to each O within 2.65 Å for In, 2.4 for Ga and 2.5 for Zn."], "members": [{"member": "In:Ga:Zn = 2:1:2, cooled at 10 K/ps", "note": "r²SCAN's standard error over 7 cells is 0.05.", "r²SCAN": 4.38}, {"member": "In:Ga:Zn = 1:1:1, cooled at 10 K/ps", "note": "r²SCAN's standard error over 8 cells is 0.06.", "r²SCAN": 4.34}, {"member": "In:Ga:Zn = 1:2:1, cooled at 10 K/ps", "note": "r²SCAN's standard error over 8 cells is 0.05.", "r²SCAN": 4.38}, {"member": "In:Ga:Zn = 1:4:1, cooled at 10 K/ps", "note": "r²SCAN's standard error over 8 cells is 0.03.", "r²SCAN": 4.43}]}]}